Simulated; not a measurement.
{"material": "amorphous B₅₂Si₃₅Ca₁₃ oxide", "family": "silicate glasses and oxynitrides", "design": {"base": "B", "second": "Ca", "second_percent": 13, "third": "Si", "third_percent": 35, "fourth": null, "fourth_percent": 0, "nitrogen": 0}, "nominal_atomic_percent": {"B": 19.92, "Ca": 4.98, "O": 61.69, "Si": 13.41}, "method": "One cell of this glass, which learned potentials quenched from the melt and DFT then relaxed. One cell's values scatter about the glass's. Springs kept the hot anions from pairing. So fast a quench leaves more disorder than a real glass has, and the composition may really crystallise or unmix. VASP then calculated the cells in r²SCAN+rVV10 at one k-point, without spin. A cell counts as relaxed if no force is over 0.15 eV/Å. A learned potential proposes how the ions follow a strain or a field, and directions in which it slides are pinned. That can leave one cell's modulus a fifth too high. The moduli are Voigt's averages, an upper bound. Neighbours are counted within 1.32 times the cation's usual distance to its three nearest anions, and their means are over the cations. The mean bond length averages each kind of bond's median. The formation energy is from the elements' crystals and molecules, whose runs had their own cutoff and k-meshes, with no correction. The electrons' responses are plain r²SCAN's. The spectrum is of independent electrons on a finer mesh, with the empty bands raised by HSE06's shift. Tauc's line is fitted where α is 30,000 to 200,000 per cm, and no gap is given where it ends well below the cells' lowest transitions. The index is at 633 nm, from ε∞ in a finite field, with that spectrum's dispersion.", "check_against_measurements": {"summary": "Against measurements on dense films and bulk glasses of oxides and oxynitrides, this method's mean error, and its root-mean-square error in a change, were: density 1% low and 5% (45 cases); Young's modulus 18% low and 21% (29 cases); index 1% high and 3% (34 cases); dielectric constant κ 3% low and 37% (76 cases); Tauc gap 13% low and 23% (31 cases, and 1 with no value). Over amorphous materials of all sorts, they were 1% high and 2% for 50 bond lengths, and 1% high and 13% for 53 coordination numbers. No formation energy or thermal conductivity was compared.", "properties": {"density": {"bar": "met", "least_change_taken_as_resolved": "12%"}, "Young's modulus": {"bar": "missed, with an error in a change of 21% (23% among films), against a bar of 11% and 64% for predicting no change", "least_change_taken_as_resolved": "26%"}, "refractive index": {"bar": "missed, with an error in a change of 4.1% among films, against a bar of 3.5% and 19% for predicting no change", "least_change_taken_as_resolved": "7%"}, "dielectric constant κ": {"bar": "missed, with an error in a change of 37% (45% among films), against a bar of 15% and 90% for predicting no change", "least_change_taken_as_resolved": "57%"}, "Tauc gap": {"bar": "missed, with an error in a change of 23%, against a bar of 9% and 39% for predicting no change", "least_change_taken_as_resolved": "26%"}, "mean bond length": {"bar": "missed, with an error in a change of 2.7% among films, against a bar of 2% and 22% for predicting no change", "least_change_taken_as_resolved": "4%"}, "mean coordination number": {"bar": "missed, with an error in a change of 13% (15% among films), against a bar of 10% and 69% for predicting no change", "least_change_taken_as_resolved": "17%"}}}, "atoms_in_the_cell": {"B": 20, "Ca": 5, "O": 63, "Si": 14}, "density_g_per_cm3": 2.298, "youngs_modulus_gpa": 58.839, "mean_coordination": 3.872, "mean_bond_length_angstrom": 1.692, "formation_energy_ev_per_atom": -2.803, "static_dielectric_constant": 4.943, "refractive_index": 1.529, "tauc_gap_ev": 7.255, "bulk_modulus_gpa": 39.454, "shear_modulus_gpa": 23.508, "electronic_dielectric_constant": 2.309, "hse06_gap_between_levels_at_gamma_ev": 6.051, "failures": [], "structure_from_the_learned_potential": {"cubic_cell_side_angstrom": 11.017, "positions_angstrom": {"B": [[8.295, 4.762, 1.15], [9.942, 1.903, 6.315], [9.776, 4.245, 7.06], [0.468, 8.088, 0.475], [4.018, 1.148, 9.331], [9.574, 8.829, 7.714], [3.883, 4.817, 2.584], [8.891, 9.482, 3.439], [1.535, 0.456, 3.407], [7.065, 6.8, 10.991], [10.026, 6.746, 6.49], [2.812, 1.388, 0.474], [7.832, 1.756, 2.899], [5.339, 9.913, 9.134], [10.222, 0.388, 4.188], [6.031, 3.941, 1.221], [0.267, 8.7, 6.058], [7.727, 3.456, 8.182], [0.487, 4.118, 8.999], [9.304, 1.558, 8.652]], "Ca": [[9.514, 6.232, 9.499], [2.814, 9.336, 10.878], [10.658, 0.232, 0.581], [7.489, 1.202, 10.746], [3.804, 4.04, 10.62]], "O": [[2.01, 1.718, 3.578], [9.041, 10.71, 4.025], [1.67, 7.498, 0.998], [1.19, 4.827, 1.075], [0.36, 6.442, 3.0], [6.14, 0.002, 5.348], [7.629, 8.998, 3.232], [8.879, 9.505, 8.647], [1.848, 4.446, 9.223], [6.561, 10.171, 9.86], [5.071, 6.559, 7.852], [3.581, 8.219, 4.134], [4.686, 1.422, 3.578], [0.394, 2.33, 0.928], [9.492, 3.16, 6.158], [5.978, 6.962, 3.573], [3.353, 2.3, 1.392], [9.881, 5.455, 6.297], [8.634, 10.101, 0.25], [9.564, 4.301, 1.381], [5.863, 6.247, 10.358], [7.745, 7.718, 10.058], [0.056, 4.029, 7.748], [10.657, 4.135, 10.085], [0.572, 9.232, 10.865], [5.556, 10.028, 7.744], [0.193, 0.207, 3.234], [3.353, 6.392, 9.823], [3.722, 10.22, 5.818], [10.018, 8.748, 3.149], [10.411, 1.233, 5.199], [4.873, 4.686, 1.645], [5.894, 3.073, 0.227], [4.379, 6.087, 5.396], [7.989, 2.143, 8.48], [3.154, 1.841, 10.165], [10.895, 7.451, 5.699], [9.609, 1.258, 9.889], [10.559, 9.431, 6.967], [2.521, 6.287, 7.344], [3.055, 5.904, 2.508], [4.606, 1.831, 8.305], [0.673, 6.84, 9.233], [10.031, 1.277, 7.526], [7.195, 1.989, 3.992], [1.378, 9.227, 5.499], [3.606, 3.817, 3.473], [8.602, 6.615, 2.825], [4.017, 4.178, 7.237], [7.221, 4.241, 1.854], [9.327, 7.466, 7.489], [8.402, 1.5, 1.835], [8.058, 5.682, 0.162], [6.399, 3.781, 8.028], [5.474, 2.486, 5.888], [10.299, 7.437, 0.87], [4.277, 10.871, 9.625], [5.674, 8.448, 5.675], [8.673, 4.423, 8.079], [6.727, 7.486, 1.179], [2.253, 0.242, 0.75], [2.406, 10.417, 3.47], [4.71, 8.608, 9.563]], "Si": [[5.144, 3.031, 7.361], [10.06, 7.254, 2.495], [4.847, 7.009, 9.39], [5.282, 9.927, 6.203], [1.989, 6.078, 8.883], [5.823, 1.442, 4.732], [10.959, 3.791, 0.67], [7.991, 9.339, 10.043], [3.414, 2.273, 3.026], [4.909, 7.436, 4.675], [3.999, 5.769, 6.92], [2.757, 9.483, 4.739], [1.559, 6.144, 1.932], [7.217, 7.508, 2.683]]}}, "structure_relaxed_by_dft": {"cubic_cell_side_angstrom": 10.952, "positions_angstrom": {"B": [[8.289, 4.696, 1.168], [9.892, 1.876, 6.298], [9.642, 4.244, 6.966], [0.5, 8.014, 0.365], [3.936, 1.144, 9.302], [9.549, 8.785, 7.711], [3.908, 4.803, 2.603], [8.828, 9.441, 3.36], [1.535, 0.472, 3.361], [7.014, 6.715, 10.924], [9.873, 6.723, 6.394], [2.727, 1.418, 0.515], [7.84, 1.817, 2.894], [5.315, 9.863, 9.112], [10.168, 0.39, 4.15], [6.023, 3.887, 1.238], [0.261, 8.642, 6.004], [7.618, 3.421, 8.154], [0.459, 4.103, 8.901], [9.232, 1.551, 8.645]], "Ca": [[9.428, 6.156, 9.435], [2.85, 9.304, 10.889], [10.63, 0.203, 0.583], [7.406, 1.175, 10.742], [3.772, 4.023, 10.588]], "O": [[2.019, 1.723, 3.603], [8.98, 10.656, 3.977], [1.702, 7.452, 0.943], [1.248, 4.796, 1.02], [0.385, 6.417, 2.941], [6.151, 0.01, 5.328], [7.566, 8.939, 3.193], [8.886, 9.46, 8.666], [1.819, 4.421, 9.131], [6.545, 10.108, 9.828], [5.021, 6.522, 7.785], [3.603, 8.192, 4.064], [4.696, 1.408, 3.537], [0.497, 2.297, 0.885], [9.395, 3.114, 6.106], [5.972, 6.873, 3.567], [3.317, 2.337, 1.409], [9.666, 5.439, 6.172], [8.589, 10.0, 0.335], [9.574, 4.266, 1.386], [5.821, 6.155, 10.282], [7.696, 7.644, 9.997], [0.002, 4.116, 7.652], [10.582, 4.069, 10.004], [0.608, 9.183, 10.732], [5.512, 9.99, 7.72], [0.186, 0.25, 3.174], [3.326, 6.34, 9.766], [3.717, 10.177, 5.768], [9.958, 8.726, 3.027], [10.371, 1.174, 5.209], [4.896, 4.653, 1.664], [5.869, 3.023, 0.237], [4.321, 6.049, 5.34], [7.908, 2.111, 8.447], [3.066, 1.841, 10.127], [10.737, 7.432, 5.591], [9.515, 1.255, 9.891], [10.546, 9.369, 6.964], [2.466, 6.304, 7.297], [3.077, 5.886, 2.495], [4.472, 1.804, 8.233], [0.641, 6.81, 9.234], [10.001, 1.298, 7.536], [7.184, 2.029, 3.981], [1.394, 9.126, 5.457], [3.634, 3.818, 3.509], [8.574, 6.563, 2.766], [3.922, 4.156, 7.171], [7.229, 4.151, 1.875], [9.255, 7.431, 7.455], [8.421, 1.533, 1.842], [8.012, 5.603, 0.176], [6.283, 3.735, 8.032], [5.423, 2.479, 5.853], [10.262, 7.357, 0.781], [4.263, 10.822, 9.635], [5.657, 8.391, 5.656], [8.556, 4.396, 8.02], [6.646, 7.413, 1.165], [2.231, 0.248, 0.828], [2.383, 10.351, 3.427], [4.696, 8.551, 9.534]], "Si": [[5.04, 3.005, 7.321], [10.022, 7.216, 2.412], [4.818, 6.955, 9.329], [5.27, 9.877, 6.174], [1.957, 6.06, 8.838], [5.82, 1.446, 4.705], [10.947, 3.751, 0.646], [7.964, 9.263, 10.032], [3.415, 2.285, 3.039], [4.9, 7.387, 4.642], [3.929, 5.746, 6.861], [2.758, 9.431, 4.69], [1.596, 6.113, 1.893], [7.179, 7.44, 2.657]]}}, "run_times": ["melt and quench on the learned potential PET-MAD-S 1.6 (with VASP's single points, to correct its pressure), 6 runs (99 to 102 atoms): 4,063 to 9,355 s each on 4 vCPUs (AMD EPYC, Intel Xeon).", "r²SCAN+rVV10 relaxation in VASP, 6 runs (99 to 102 atoms): 268 to 729 s each on 16 vCPUs (AMD EPYC, Intel Xeon).", "r²SCAN response to a field in VASP, 4 runs (99 to 102 atoms): 956 to 4,206 s each on 16 vCPUs (AMD EPYC, Intel Xeon).", "r²SCAN response to a field in VASP (again, by damped steps, as the Born charges had missed their sum rule), 3 runs (99 to 102 atoms): 1,601 to 2,351 s each on 16 vCPUs (AMD EPYC).", "r²SCAN+rVV10 force constants in VASP, 4 runs (99 to 102 atoms): 480 to 753 s each on 16 vCPUs (AMD EPYC, Intel Xeon).", "r²SCAN+rVV10 elastic constants in VASP, 6 runs (99 to 102 atoms): 873 to 1,437 s each on 16 vCPUs (AMD EPYC, Intel Xeon).", "HSE06 levels in VASP, 4 runs (99 to 102 atoms): 117 to 171 s each on 16 vCPUs (AMD EPYC, Intel Xeon).", "r²SCAN optical spectrum in VASP, 4 runs (99 to 102 atoms): 412 to 779 s each on 16 vCPUs (AMD EPYC)."]}